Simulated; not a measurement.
{"formula": "HgTiO3", "space_group": "R-3c", "property": "large polarons", "method": {"name": "r²SCAN, by Fröhlich's model and Feynman's solution of it, from the band masses, the Born charges and the vibrations at Γ", "program": "dft", "known_error": "In our tests on six simple semiconductors and halides, the electrons' coupling lay within 20% of the value that follows from measurements in five (listed by Devreese, arXiv:cond-mat/0004497) and was half of it in CuCl (whose measured phonon we took from memory), and holes, edges of d or f bands and compounds of Pb, Bi or Po weren't tested."}, "notes": ["Spin–orbit coupling is left out. Where an edge is made of the levels of Hg, other than s levels, it can change that carrier's mass severalfold, and the other values change with the mass.", "Masses are in electron masses, at the polar phonons' energy from each band edge, and α is the Fröhlich coupling. The model leaves out short-range forces, which can trap a carrier whatever its α.", "The remaining notes are on the crystal's structure and ground state.", "The measured crystal that matches it was made under high pressure, and may be only metastable at normal pressure.", "A real form can lie above another if it is made at high pressure or temperature. DFT can also misrank two forms, as r²SCAN puts rutile above anatase, and hcp Co above bcc.", "The gap in r²SCAN is typically 20 to 30% too narrow, by our tests."], "caution": "Some of these results are doubtful; see the notes after them.", "values": {"electron_frohlich_coupling": null, "electron_polaron_binding_meV": null, "electron_polaron_mass_m_e": null, "hole_frohlich_coupling": null, "hole_polaron_binding_meV": null, "hole_polaron_mass_m_e": null, "mean_longitudinal_polar_phonon_meV": null}, "structure": {"cell": {"a": 5.385, "c": 13.64}, "sites": [["Hg", "6a", 0, 0, 0.25], ["Ti", "6b", 0, 0, 0], ["O", "18e", 0.4166, 0, 0.25]], "relaxed_in": "r²SCAN", "starting_structure": "a measured one from the Crystallography Open Database"}, "ground_state": {"method": "r²SCAN", "program": "dft", "energy_above_hull_meV_per_atom": 73, "magnetic_order": "none"}, "notes_on_the_results": {"notes": ["A vibration at Γ is imaginary, at 161i cm⁻¹, so the crystal would distort. That vibration's kinetic energy is 57% O and 43% Ti.", "ε∞ is 7.60. What follows is for the undistorted crystal, and leaves out any vibration that stays imaginary with the long wave's own field. By the others, 1/ε∞ − 1/ε₀, as a mean over directions, is 0.138. The longitudinal polar modes that screen most lie between 57 and 84 meV. Of all this, only ε∞ counts as a value.", "Electrons, at Γ: the conductivity mass is 0.45, and α uses ⟨√m⟩² = 0.48. Summed over the polar modes, α is 1.28, and with a mean phonon of 77 meV the length √(ħ/2mω) is 10.2 Å. The polaron is bound by 100 meV, and its mass is 0.57. By direction and band, the masses run from about 0.34 to 1.1 or more, so one mass stands for them only roughly. None of these numbers for the electrons counts as a value, since the crystal would distort.", "Holes, at Γ: the conductivity mass is 2.9, and α uses ⟨√m⟩² = 3.0, over 2 bands. Summed over the polar modes, α is 3.18, and with a mean phonon of 77 meV the length √(ħ/2mω) is 4.1 Å. The polaron is bound by 255 meV, and its mass is 5.8. The bands' mixing, which is left out, would make the polaron heavier. So heavy a carrier, with so short a length, may really be a small polaron, which this model doesn't describe. None of these numbers for the holes counts as a value, since the crystal would distort.", "The remaining notes are on the crystal's structure and ground state.", "Another structure of this formula, one built by analogy with a form of CdTiO₃, in space group R-3, lies 19 meV per atom below the crystal."]}, "run_times": {"this_property": ["r²SCAN DFPT Γ-point phonons, permittivity and Born charges with their ground state (10 atoms, 5×5×5 k-mesh, further k-points of its own for the field's response): 25 s on 16 vCPUs (AMD EPYC).", "r²SCAN single point with band energies (10 atoms, 108 k-points, bands at 56 k-points): 6 s on 4 vCPUs (AMD EPYC).", "Together these used 7.1 vCPU-minutes."]}}